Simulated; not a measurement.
{"formula": "TiFeCuAl", "space_group": "F-43m", "property": "altermagnetism and spin splitting", "method": {"name": "r²SCAN", "program": "dft", "known_error": "Its classing of a given order agreed with a second analysis for all 137 antiferromagnets in our tests, so it is as sure as the calculated order and structure."}, "notes": ["The remaining notes are on the crystal's structure and ground state.", "r²SCAN puts the magnetic metals Cr, Fe and Co too low in energy beside many of their compounds, so one that has been made can seem unstable, most of all where that element is among its competing phases.", "r²SCAN can give a metal moments that are too large, or that the real one lacks, and can choose the wrong order."], "caution": "The crystal's structure or ground state is in some doubt; see the notes after the results.", "structure": {"cell": {"a": 5.948}, "sites": [["Ti", "4a", 0, 0, 0], ["Fe", "4c", 0.25, 0.25, 0.25], ["Cu", "4d", 0.75, 0.75, 0.75], ["Al", "4b", 0.5, 0.5, 0.5]], "relaxed_in": "r²SCAN", "starting_structure": "a calculated one from the Open Quantum Materials Database"}, "values": {"is_altermagnet": false, "largest_spin_moment_within_a_sphere_μB": 1.83}, "ground_state": {"method": "r²SCAN", "program": "dft", "energy_above_hull_meV_per_atom": 31, "magnetic_order": "antiferromagnetic"}, "notes_on_the_results": {"notes": ["In the calculated order, spins are opposed in 2/3 of the Fe–Fe pairs at 4.21 Å and in none at 5.95 Å. The real crystal's pattern can be another.", "It isn't an altermagnet, since a translation takes one spin's atoms to the other's, which makes the two spins' bands the same at every k-point. None of the orders that were searched is one.", "The remaining notes are on the crystal's structure and ground state.", "In its magnetic order, a distortion strains the crystal by up to 0.3%, which is averaged out in the structure that is given."]}}